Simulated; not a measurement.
{"formula": "La4SnGeN", "space_group": "Cmcm", "property": "plasma frequency and Fermi velocity", "method": {"name": "r²SCAN", "program": "The DFT code and BoltzTraP2 26.3.1", "known_error": "In our tests on 28 metals, its plasma frequencies missed the measured ones by 13% in the median and were mostly too high, most of all in the magnets Fe and FeSn, at 1.7 and 2.6 times the measured."}, "notes": ["BoltzTraP2 interpolated the bands from 240 irreducible k-points. The sums over the Fermi surface are at 300 K, without spin–orbit coupling. The plasma frequency is Drude's, unscreened. All electrons are taken to have one mean free path λ, which isn't calculated. Correlations that make electrons heavier are left out.", "These are the figures of the magnetic order that is given, and can change much with that order."], "caution": "The crystal's structure or ground state is in some doubt; see the notes after the results.", "values": {"plasma_frequency_eV": 2.08, "rms_fermi_velocity_1e5_m_per_s": 3.21, "resistivity_times_mean_free_path_1e-16_ohm_m2": 38.7, "lowest_plasma_frequency_eV": 1.51, "highest_plasma_frequency_eV": 2.42, "resistivity_times_mean_free_path_along_best_axis_1e-16_ohm_m2": 28.4, "resistivity_times_mean_free_path_along_worst_axis_1e-16_ohm_m2": 64.4, "spin_polarisation_of_current_percent": 4}, "structure": {"cell": {"a": 6.922, "b": 17.011, "c": 6.948}, "sites": [["La", "4c", 0, 0.0661, 0.25], ["La", "4c", 0, 0.4157, 0.25], ["La", "8d", 0.25, 0.25, 0], ["Sn", "4c", 0, 0.6096, 0.25], ["Ge", "4c", 0, 0.8855, 0.25], ["N", "4c", 0, 0.2722, 0.25]], "relaxed_in": "r²SCAN", "starting_structure": "a calculated one from the Alexandria database"}, "ground_state": {"method": "r²SCAN", "program": "dft", "energy_above_hull_meV_per_atom": 66, "magnetic_order": "ferromagnetic", "kind_of_order_is_decided_in_this_method": false}, "notes_on_the_results": {"notes": ["The plasma frequency is 2.42 eV along c, 2.20 along a and 1.51 along b, with a root mean square of 2.08.", "The resistivity times λ is 28.4 × 10⁻¹⁶ Ω m² along c, 37.5 along a and 64.4 along b, with a harmonic mean of 38.7.", "The mean plasma frequency is 1.50 eV for the majority spin and 1.44 eV for the minority spin, which add in squares. In these sums the two spins have 0.32 and 0.15 states per eV and atom, with root-mean-square velocities of 2.80 and 3.95 × 10⁵ m/s. With one relaxation time, the current's spin polarisation is 4%, in favour of the majority spin.", "The remaining notes are on the crystal's structure and ground state.", "The magnetic order is undecided, since a rougher run with opposed spins, which are slight within the atomic spheres, ended near or below parallel spins and wasn't followed up. DFT often gives a metal weak moments that the real one lacks, so this one's may not be real."]}, "run_times": {"this_property": ["r²SCAN single point with band energies, 5 runs (14 atoms, 200 k-points, spin-polarised): from 34 s (bands at 42 k-points) to 94 s (bands at 320 k-points) on 16 vCPUs (AMD EPYC), summing to 5.7 min.", "BoltzTraP2, band interpolation and Boltzmann transport, 3 runs (14 atoms): from 3 s (14 bands, 42 irreducible k-points) to 3 s (15 bands, 240 irreducible k-points) on 4 vCPUs (AMD EPYC), summing to 9 s.", "Together these used 92 vCPU-minutes."]}}